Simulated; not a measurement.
{"formula": "Cu2MgSiS4", "space_group": "Pmn2_1", "property": "point defect", "of": {"defect": "Cu vacancy"}, "method": {"name": "r²SCAN supercell at one k-point, searched from several starting structures in PBEsol, corrected for its size, and set against HSE06's band edges", "program": "VASP 6.6.1, with our DFT code for the band edges and the permittivity, and pydefect 0.10.1 for the correction", "known_error": "This sort of defect wasn't checked systematically, but donors' levels deeper than 0.1 eV were 0.4 eV from measured ones on average, and anion vacancies' 0.6 eV; formation energies were 0.5 eV off for Schottky and Frenkel pairs, nearly all in halides, and a like calculation of neutral oxygen vacancies was 0.8 eV off."}, "notes": ["Charges from +1 to −1 were calculated, in a supercell of 64 atoms whose images lie 11.7 Å apart. There, at one mean-value k-point, away from Γ, VASP relaxed six defect structures with PBEsol, and then, with r²SCAN, the best at each charge that the defect held. A relaxation stops, often at its first step in the second functional, once it is predicted to gain under 4 meV more in the first or 8 meV in the second, and that gain is counted. One that runs out of steps may have up to 50 meV left. The size correction (after Kumagai and Oba) uses a static permittivity of 7.8 to 8.3 by axis.", "The remaining notes are on the crystal's structure and ground state.", "r²SCAN puts Cu's and Ag's filled d levels too high, so such a compound's gap is typically 0.6 to 1.1 eV too narrow, and can close."], "caution": "Some of these results are doubtful; see the notes after them.", "values": {"host_band_gap_eV": 3.06, "stable_charges": [0, -1], "transition_levels": [{"charges": "0/-1", "above_valence_band_eV": 0.21, "below_conduction_band_eV": 2.85, "kind": "shallow acceptor"}], "formation_energy_with_fermi_level_at_valence_band_top_eV": {"0": 1.35, "-1": 1.56}, "formation_energy_with_fermi_level_in_mid_gap_eV": 0.03, "growth_for_these_energies": {"favours_the_defect": "most", "chemical_potentials_from_elements_at_0_K_eV": {"Cu": 0.0}, "in_equilibrium_with": ["solid Cu₃SiS₄ from Alexandria", "solid Mg₂SiS₄ from the Materials Project"]}}, "structure": {"cell": {"a": 7.543, "b": 6.406, "c": 6.17}, "sites": [["Cu", "4b", 0.2479, 0.1766, 0], ["Mg", "2a", 0, 0.3439, 0.4897], ["Si", "2a", 0, 0.678, 0.9919], ["S", "2a", 0, 0.3587, 0.889], ["S", "2a", 0, 0.6953, 0.3389], ["S", "4b", 0.2284, 0.8379, 0.8691]], "relaxed_in": "r²SCAN", "starting_structure": "a measured one from the Crystallography Open Database"}, "ground_state": {"method": "r²SCAN", "program": "our DFT code", "energy_above_hull_meV_per_atom": 2, "magnetic_order": "none"}, "notes_on_the_results": {"notes": ["Aligned by the mean electrostatic potential, HSE06's valence-band top lies 0.77 eV below r²SCAN's, and its conduction-band bottom 0.07 eV above r²SCAN's, whose gap is 2.22 eV with the supercell's settings. Unless it is said below, a deep level stays put while those edges move, so its depth changes by that edge's shift.", "The level (0/−1) is shallow: no deeper state of its hole was found by a search that began in PBEsol, and a hydrogen-like model with a calculated band mass of 0.98 free-electron masses binds it by roughly 0.21 eV.", "At a charge of −1, its 4 nearest S (at first 2.29 to 2.32 Å away) move about 0.05 Å inwards.", "These energies put the crystal 2 meV per atom above its competing phases of other formulas, which is within the functional's error, so it is taken as level with them, which narrows the chemical potentials' range or fixes them.", "With the Fermi level less than 1.50 eV below the conduction-band bottom its energy is below zero, so it would form until it had pushed the Fermi level back.", "HSE06 often makes so wide a gap too narrow, by a few tenths of an eV or, in the widest, by over 2 eV, so levels may lie further from one edge or both than is given, and one just inside the true gap may be missed. The edges' error also passes into the formation energies of charged states, and of those with a shallow or localised carrier."]}, "run_times": {"this_property": ["Our DFT code, r²SCAN single point (16 atoms, 36 k-points): 9 s on 4 vCPUs (AMD EPYC).", "Our DFT code, HSE06 single point with band energies (16 atoms, 36 k-points, bands at 3 k-points): 84 s on 16 vCPUs (AMD EPYC).", "Our DFT code, r²SCAN single point with band energies (16 atoms, 64 k-points, bands at 4 k-points): 11 s on 4 vCPUs (AMD EPYC).", "Our DFT code, r²SCAN DFPT Γ-point phonons, permittivity and Born charges with their ground state (16 atoms, 54 k-points, further k-points of its own for the field's response): 63 s on 16 vCPUs (AMD EPYC).", "pydefect, finite-size charge corrections, 5 runs: 2 s each on 4 vCPUs (AMD EPYC), summing to 10 s.", "Its runs, timed or not, include those on the perfect crystal, and any on an element, but not those behind its hull of competing phases."]}}